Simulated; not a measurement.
{"formula": "PbVO2(SeO3)F", "space_group": "Pbca", "property": "the gap and the moments in a hybrid functional", "method": {"name": "a hybrid functional, starting from the crystal as relaxed in r²SCAN", "program": "dft", "settings": {"hybrid": "B3LYP"}, "run_in": "B3LYP", "as_run": ["The DFT code calculated the crystal as relaxed in r²SCAN, with no atom moved, in B3LYP, which has 20% exact exchange at every range, with parameters fitted to molecules."], "in_general": "Bands and any moments are made self-consistent in the hybrid from the ground state's magnetic order, with atoms held and without spin–orbit coupling. The less a crystal screens, the more exact exchange it needs. In our tests against 125 nonmagnetic solids' measured gaps, HSE06 was mostly nearer where PBE0 gave under 5 eV, which averaged 0.5 too wide. PBE0 was nearer above. Beyond 6.5 eV both fell short. The DFT code gives the levels and the moments, and our own scripts find the band edges among them.", "caveats": ["Spin–orbit coupling, which is left out, may narrow this gap. In our tests on 186 insulators with lead, pooled over methods from PBE and r²SCAN to hybrids and G₀W₀, it took 0.3 eV off the gap in the median, and up to 1.4."]}, "notes": ["The DFT code calculated the crystal as relaxed in r²SCAN, with no atom moved, in B3LYP, which has 20% exact exchange at every range, with parameters fitted to molecules."], "structure": {"cell": {"a": 8.159, "b": 12.974, "c": 9.848}, "sites": [["Pb", "8c", 0.1463, 0.1744, 0.2387], ["V", "8c", 0.0821, 0.5969, 0.9492], ["Se", "8c", 0.1733, 0.5884, 0.5517], ["O", "8c", 0.0463, 0.016, 0.3732], ["O", "8c", 0.1323, 0.6074, 0.3873], ["O", "8c", 0.139, 0.1515, 0.5669], ["O", "8c", 0.1766, 0.6676, 0.8386], ["O", "8c", 0.2313, 0.0409, 0.055], ["F", "8c", 0.0974, 0.7011, 0.0999]], "relaxed_in": "r²SCAN", "starting_structure": "a measured one from the Crystallography Open Database"}, "values": {"band_gap_by_B3LYP_in_eV": 4.38}, "notes_on_the_results": {"notes": ["Band gap (B3LYP): 4.38 eV, direct, at Γ. The conduction bands are as low at a point near k = (0, 0, 0.31), to within 0.01 eV. Spin–orbit coupling, which is left out, may narrow this gap. In our tests on 186 insulators with lead, pooled over methods from PBE and r²SCAN to hybrids and G₀W₀, it took 0.3 eV off the gap in the median, and up to 1.4. r²SCAN's own gap is 3.01 eV, and direct. Here k is in the reciprocal axes of the conventional cell."]}, "run_times": {"this_calculation": ["B3LYP single point with band energies (72 atoms, 4 k-points, bands at 7 k-points): 1.8 min on 32 vCPUs (AMD EPYC)."]}}